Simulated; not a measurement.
{"formula": "HfPdPt6", "space_group": "P4/mmm", "property": "electric field gradients and quadrupole couplings", "method": {"name": "r²SCAN", "program": "our DFT code", "known_error": "These runs use's own PAW data, which differ from the ground state's."}, "notes": ["The gradients are for atoms at rest. Vzz is the tensor's principal value of largest size. A coupling is the size of eQVzz/h, for the isotope's tabulated quadrupole moment Q (Stone, IAEA, INDC(NDS)-0833, 2021). A site's number counts its element's sites in the structure's order.", "Spin–orbit coupling is left out, which can move the gradients at and beside Hf and Pt. In our tests it moved some heavy elements' by next to nothing, and Bi's in Bi₂Se₃ by over half."], "caution": "Some of these results are doubtful; see the notes after them.", "values": {"sites": {"Hf": {"Vzz_1e21_V_per_m2": -5.33, "asymmetry": 0.0, "isotope": "177Hf", "quadrupole_coupling_size_MHz": 435, "highest_NQR_line_MHz": 93.1}, "Pd": {"Vzz_1e21_V_per_m2": -3.47, "asymmetry": 0.0, "isotope": "105Pd", "quadrupole_coupling_size_MHz": 55.4, "highest_NQR_line_MHz": 16.6}, "Pt1": {"Vzz_1e21_V_per_m2": 12.6, "asymmetry": 0.24, "Vzz_axis": "at right angles to c (towards a neighbouring Hf)"}, "Pt2": {"Vzz_1e21_V_per_m2": 1.69, "asymmetry": 0.02, "Vzz_axis": "at right angles to c"}}}, "structure": {"cell": {"a": 5.609, "c": 3.976}, "sites": [["Hf", "1a", 0, 0, 0], ["Pd", "1c", 0.5, 0.5, 0], ["Pt", "2f", 0, 0.5, 0], ["Pt", "4k", 0.2502, 0.2502, 0.5]], "relaxed_in": "r²SCAN", "starting_structure": "a calculated one from the Alexandria database"}, "ground_state": {"method": "r²SCAN", "program": "our DFT code", "energy_above_hull_meV_per_atom": 0, "magnetic_order": "none"}, "notes_on_the_results": {"notes": ["At Pt2, a coarser mesh of k-points changes the gradient by 7%.", "By Löwdin's projections in our DFT code, Pt1's d orbitals hold 8.95 electrons, and dxy + dx²−y² − (dxz + dyz)/2 − dz² is +0.01, with z along the axis of Vzz; Pt2's d orbitals hold 8.96 electrons, and dxy + dx²−y² − (dxz + dyz)/2 − dz² is −0.03, with z along the axis of Vzz. These counts move charge from anions to cations, so they compare only between sites with like neighbours, and to about 0.03 electron. A positive imbalance makes Vzz more positive, but uneven p orbitals, which aren't counted, often outweigh it.", "The gradient at Pd, Pt1 and Pt2 is what is left of large parts that cancel. In our repeats of gradients over 0.3 × 10²¹ V/m² that passed our other checks, our DFT code's and VASP's sizes differed by over a quarter at 3 of 36 sites of Pd.", "At Hf and Pd, a coarser mesh of k-points may change the gradient by up to a quarter, or by 0.04 × 10²¹ V/m² where it is small.", "We haven't compared a gradient at Pt1 and Pt2 with measurement, so the known error doesn't cover it."]}, "run_times": {"this_property": ["Our DFT code, r²SCAN single point with electric field gradients (8 atoms, 3,146 k-points): 2.0 min on 4 vCPUs (Intel Xeon).", "Our DFT code, r²SCAN single point with electric field gradients on a coarser k-mesh as a check (8 atoms, 1,408 k-points): 96 s on 4 vCPUs (Intel Xeon).", "Our DFT code, r²SCAN single point (8 atoms, 686 k-points): 23 s on 4 vCPUs (AMD EPYC).", "Together these used 16 vCPU-minutes."]}}